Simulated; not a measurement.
{"formula": "RbTl2CdCl5", "space_group": "Immm", "property": "Bader charges", "method": {"name": "r²SCAN+rVV10, with Bader's analysis of the density", "program": "our DFT code", "known_error": "In our tests on over 100 crystals, our DFT code's and VASP's mean charges of an element differed by 0.01 e in the median, and by about 0.3 e at most, in perchlorates, where our DFT code's match a calculation with all the electrons."}, "notes": ["A Bader charge is not an oxidation state: in a salt it's usually smaller, and in an alloy it also counts how the atoms share the space.", "Our own script averages the atoms' charges, and gives any maximum of the density on a bond between two like atoms of a non-metal or metalloid to those atoms.", "The values leave out spin–orbit coupling.", "The remaining notes are on the crystal's structure and ground state.", "Without spin–orbit coupling, the gap in r²SCAN+rVV10 of a halide of Tl or Pb is typically about 10% too narrow.", "With spin–orbit coupling a gap in r²SCAN+rVV10 is usually too narrow, so it needn't be nearer the real one than the gap without."], "values": {"mean_charges_e": {"Rb": 0.89, "Tl": 0.75, "Cd": 1.21, "Cl": -0.72}, "mean_basin_volumes_Å3": {"Rb": 30.5, "Tl": 32.4, "Cd": 15.0, "Cl": 31.7}}, "structure": {"cell": {"a": 5.047, "b": 7.292, "c": 15.129}, "sites": [["Rb", "2a", 0, 0, 0], ["Tl", "4j", 0.5, 0, 0.2928], ["Cd", "2c", 0.5, 0.5, 0], ["Cl", "2d", 0.5, 0, 0.5], ["Cl", "8l", 0, 0.2506, 0.3752]], "relaxed_in": "r²SCAN+rVV10", "starting_structure": "a calculated one from the Alexandria database"}, "ground_state": {"method": "r²SCAN+rVV10", "program": "our DFT code", "energy_above_hull_meV_per_atom": 47, "magnetic_order": "none"}, "notes_on_the_results": {"notes": ["The basins leave out 3% of the cell, where the density is under 0.001 electrons per bohr³."]}, "run_times": {"this_property": ["Our DFT code, r²SCAN+rVV10 single point with Bader charges (9 atoms, 135 k-points): 32 s on 4 vCPUs (Intel Xeon)."]}}